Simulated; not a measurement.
{"formula": "NiRhF6", "space_group": "Fm-3m", "property": "Bader charges", "method": {"name": "r²SCAN+U (U = 2.4 eV on Ni), with Bader's analysis of the density", "program": "our DFT code", "known_error": "In our tests on over 100 crystals, our DFT code's and VASP's mean charges of an element differed by 0.01 e in the median, and by about 0.3 e at most, in perchlorates, where our DFT code's match a calculation with all the electrons."}, "notes": ["A Bader charge is not an oxidation state: in a salt it's usually smaller, and in an alloy it also counts how the atoms share the space.", "Our own script averages the atoms' charges, and gives any maximum of the density on a bond between two like atoms of a non-metal or metalloid to those atoms.", "The remaining notes are on the crystal's structure and ground state.", "r²SCAN+U can choose the wrong magnetic order, or give one to a crystal that really has none."], "caution": "The crystal's structure or ground state is in some doubt; see the notes after the results.", "values": {"mean_charges_e": {"Ni": 1.62, "Rh": 2.1, "F": -0.62}, "mean_basin_volumes_Å3": {"Ni": 8.5, "Rh": 10.5, "F": 14.7}}, "structure": {"cell": {"a": 7.786}, "sites": [["Ni", "4a", 0, 0, 0], ["Rh", "4b", 0.5, 0.5, 0.5], ["F", "24e", 0.2543, 0, 0]], "relaxed_in": "r²SCAN+U (U = 2.4 eV on Ni)", "starting_structure": "a calculated one from the Alexandria database"}, "ground_state": {"method": "r²SCAN+U", "program": "our DFT code", "energy_above_hull_meV_per_atom": 74, "magnetic_order": "ferromagnetic"}, "notes_on_the_results": {"notes": ["The basins leave out 9% of the cell, where the density is under 0.001 electrons per bohr³.", "The remaining notes are on the crystal's structure and ground state.", "The crystal lies 74 meV per atom above another structure of this formula, one from the Materials Project in space group R-3.", "A distortion to a lower symmetry shifts atoms by up to 0.03 Å, which is averaged out in the structure that is given.", "The crystal has moments on Rh, which has no U, and in our tests on such compounds the gap in r²SCAN+U was typically a third of HSE06's.", "The ground state leaves out spin–orbit coupling, which is strong on Rh, and can change or remove the moments, and with them the order and any gap."]}, "run_times": {"this_property": ["Our DFT code, r²SCAN+U single point with Bader charges (8 atoms, 7×7×7 k-mesh, spin-polarised): 29 s on 4 vCPUs (Intel Xeon)."]}}